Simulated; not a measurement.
{"material": "amorphous SiO₂/largely crystalline HfO₂ with an oxide layer of 75% Lu and 25% Ho", "family": "dipole layers between amorphous silica and largely crystalline hafnia", "design": {"dopant": "Ho", "codopant": "Lu", "share": 75}, "added_cations_1e14_per_cm2": {"Ho": 1.81, "Lu": 5.44}, "method": "Learned potentials made this structure. NEP89 quenched the two films, and PET-MAD relaxed them, and then, with every mass set to 25 u, melted the middle of the stack at 5000 K, held it at 3200 K for 4.5 ps, cooled it to 1400 K in 9 ps and then to 100 K, and relaxed it. r²SCAN in our DFT code at 500 eV (PAW, Γ point, dipole correction) then relaxed it for up to 12 steps, towards 0.12 eV/Å. Atoms tagged 0 stayed where the potentials put them, and those tagged 2 moved as one body. The undoped stacks' and crystalline oxides' values were calculated beforehand in our DFT code, with the same PAW files. A threshold shift is the vacuum step of a blank, which is the same stack with a layer of HfO₂, less this stack's. The learned potential is poor for open 4f shells, so it melted Y in place of Ho, and only the DFT relaxation tells the two apart. There Ho is trivalent, with its 4f electrons held in the core, so their levels are left out of the gap.", "check_against_measurements": "This method missed its check: for six elements, differences between mean shifts were 0.32 V off, where 0.25 was allowed and predicting no change gives 0.44. That supports a large change's direction, and not its size. The other quantities are unchecked. No measured shift was compared for Ho. No measured shift was compared for Lu.", "limits": "There is no silicon channel, gate metal or fixed charge, and the layer was put at the interface by hand. The potentials have no explicit long-range electrostatics. PET-MAD's energies favour large dipoles more than r²SCAN's do, so it probably exaggerates differences between layers. The slab's free faces can set its gap. The melt's height is fixed by an assumed volume for each oxide, which the added thickness mostly repeats.", "note": "This is one small glass. Its step scatters from glass to glass by 0.6 to 1.2 V, depending on the layer, so only the mean of many is a prediction. A state's shares are as our DFT code divides it among the atoms, and another division would give other shares.", "caution": "Some of these results are doubtful; see the notes after them.", "zero_of_the_shifts": "The blank only adds HfO₂ to HfO₂, which should shift nothing, yet its vacuum step lies 0.26 ± 0.05 V from that of the stack with no layer, for an unknown cause. So the zero of these shifts is unsure by about that much, and those from the blank were mostly more negative than the measured ones. This layer's mean shift is negative from the blank and positive from the stack with no layer, so the calculation doesn't show which way it moves a threshold.", "threshold_shift_of_all_cells_V": {"mean": -0.136, "standard_error": 0.077, "cells": 128, "mean_from_the_stack_with_no_layer": 0.129}, "r2SCAN": {"vacuum_step_hafnia_less_silica_eV": -2.072, "slab_gap_eV": 3.368, "highest_filled_state_shares": {"Si": 0.01, "O": 0.86, "Hf": 0.0, "Lu": 0.13, "Ho": 0.0}, "lowest_empty_state_shares": {"Si": 0.0, "O": 0.4, "Hf": 0.6, "Lu": 0.0, "Ho": 0.0}, "threshold_shift_V": 0.68, "largest_force_left_eV_per_angstrom": 0.145, "dopants": {"Ho": {"effective_coordination_number": 5.04, "oxygen_bond_angstrom": 2.232, "share_of_its_oxygens_on_Si": 0.44, "share_of_its_oxygens_on_Hf": 0.56}, "Lu": {"effective_coordination_number": 4.74, "oxygen_bond_angstrom": 2.178, "share_of_its_oxygens_on_Si": 0.32, "share_of_its_oxygens_on_Hf": 0.64}}, "Si_O_Si_bridges": 44, "oxygens_on_one_Si": 8, "O_O_bonds": 0}, "structure_from_the_learned_potentials": {"cell_angstrom": [10.5, 10.5, 29.0], "elements": "Si O O O O O O O O O Si Si O Si O O O O O Si O O Si Si Si O O Si O O O O O Si Si Si Si O O O Si O Si O O Si O Si O O O O O O O Si Si O O Si O Si Si O O Si O O O O O Si Hf Hf O Hf Hf O O O Hf O Hf O O O O O O O O O O O Hf Hf O O O O O O O O O O O Hf O O O Hf O Hf Hf O Hf O O Hf O Hf Hf O O Hf O O Hf O O Hf Hf O Hf O O O Hf O Hf O O Hf O O Lu Ho O O O Lu O Lu Lu Lu O O O Ho O O Lu O", "tags": "01001000000011111010000110011010001111010101011010101011001001100001111011121212221222222221112211222112122112121211121212221112211121211112122111111111111111111111", "positions_angstrom": [[1.001, 0.464, 6.302], [0.276, 9.474, 10.429], [0.733, 9.462, 5.675], [10.414, 1.648, 5.96], [2.635, 8.077, 10.496], [9.079, 9.995, 8.639], [3.467, 5.588, 7.514], [7.79, 6.24, 5.314], [2.524, 7.428, 5.688], [0.857, 7.606, 7.626], [3.625, 1.691, 6.765], [9.263, 5.832, 5.896], [8.753, 0.728, 11.937], [3.526, 9.249, 11.208], [6.735, 10.093, 13.057], [5.015, 4.727, 10.956], [7.024, 6.086, 11.925], [1.061, 4.887, 7.863], [0.882, 9.997, 13.044], [0.24, 6.236, 8.256], [2.949, 3.075, 7.252], [9.174, 3.035, 7.993], [0.988, 7.881, 6.024], [6.356, 5.592, 10.541], [3.432, 4.413, 11.071], [4.939, 6.402, 5.365], [7.831, 2.153, 5.936], [0.105, 9.067, 12.015], [0.538, 6.406, 9.851], [4.55, 7.909, 7.446], [4.877, 1.655, 10.366], [6.599, 3.22, 7.993], [0.977, 0.293, 7.907], [2.572, 4.368, 8.126], [9.332, 1.999, 11.114], [10.498, 0.06, 9.226], [7.116, 5.787, 13.514], [7.471, 9.264, 10.561], [10.41, 6.859, 5.304], [3.902, 8.756, 12.716], [3.802, 6.824, 6.481], [8.031, 2.39, 10.212], [9.294, 2.764, 6.37], [7.528, 4.81, 9.713], [5.089, 1.95, 6.098], [7.928, 9.846, 12.008], [2.86, 4.014, 9.632], [7.906, 3.385, 8.97], [4.581, 1.442, 13.169], [3.947, 0.714, 7.999], [2.94, 0.302, 11.403], [9.305, 6.053, 7.52], [0.767, 7.561, 12.177], [6.349, 5.993, 7.476], [2.515, 5.656, 11.573], [3.937, 1.568, 11.694], [7.565, 9.588, 8.969], [6.233, 4.165, 5.539], [0.106, 9.284, 15.913], [6.339, 5.727, 5.869], [6.504, 0.295, 8.744], [4.97, 0.45, 9.245], [1.621, 6.893, 10.98], [2.498, 0.951, 5.854], [7.126, 8.416, 7.95], [6.422, 2.822, 6.406], [9.533, 4.225, 5.644], [9.826, 3.14, 12.092], [5.802, 6.899, 9.734], [10.441, 1.469, 10.027], [4.646, 9.561, 10.047], [5.906, 7.376, 8.181], [1.888, 8.717, 19.551], [9.029, 8.257, 19.526], [8.327, 2.32, 14.818], [8.868, 6.962, 23.268], [5.424, 2.827, 19.481], [1.864, 8.216, 21.683], [3.645, 1.883, 18.718], [1.868, 0.242, 21.878], [3.617, 9.628, 22.167], [5.367, 8.216, 21.685], [7.279, 10.323, 17.649], [0.12, 5.812, 23.691], [3.617, 3.006, 23.638], [8.867, 5.49, 21.881], [0.117, 8.252, 23.64], [5.366, 2.966, 21.682], [7.113, 3.004, 23.637], [7.117, 8.255, 23.643], [3.618, 0.565, 23.692], [1.05, 3.678, 14.81], [5.826, 6.723, 18.888], [0.518, 1.771, 18.836], [3.618, 4.377, 22.167], [0.117, 9.627, 22.169], [0.02, 9.547, 20.048], [8.463, 8.671, 17.636], [0.118, 3.004, 23.636], [7.116, 0.565, 23.696], [1.868, 2.967, 21.682], [9.028, 0.912, 17.73], [0.178, 4.017, 20.065], [3.618, 5.815, 23.694], [5.26, 9.857, 18.039], [8.866, 8.217, 21.685], [5.369, 0.241, 21.877], [9.002, 2.388, 19.261], [2.008, 9.927, 17.95], [5.366, 5.491, 21.878], [3.384, 7.411, 19.346], [7.117, 9.627, 22.171], [5.485, 4.163, 17.863], [1.869, 6.962, 23.265], [5.186, 8.506, 19.562], [6.998, 4.057, 20.052], [10.455, 5.37, 18.557], [8.866, 0.24, 21.882], [10.42, 5.638, 16.614], [5.368, 1.712, 23.265], [4.636, 1.813, 15.83], [8.867, 1.713, 23.267], [5.367, 6.962, 23.267], [7.116, 5.816, 23.691], [3.614, 9.704, 20.156], [7.197, 5.333, 18.338], [7.187, 9.252, 19.909], [0.118, 0.565, 23.692], [1.868, 1.714, 23.265], [6.973, 1.576, 19.008], [8.876, 3.923, 18.119], [2.01, 2.95, 19.474], [7.116, 4.378, 22.167], [0.531, 7.261, 18.984], [0.118, 4.378, 22.166], [1.885, 4.492, 18.073], [6.15, 6.915, 14.293], [3.715, 4.107, 20.077], [1.895, 5.302, 15.72], [1.87, 5.492, 21.875], [0.458, 0.346, 17.055], [3.613, 8.256, 23.637], [8.866, 2.966, 21.683], [3.772, 0.434, 16.943], [1.952, 1.151, 15.995], [9.062, 8.79, 12.525], [5.418, 8.914, 14.233], [1.909, 8.862, 14.501], [6.684, 10.311, 15.785], [8.679, 5.863, 14.006], [8.72, 6.309, 19.27], [2.934, 2.485, 14.438], [3.554, 4.373, 14.836], [3.857, 5.621, 18.507], [9.534, 3.75, 14.059], [5.356, 5.228, 15.629], [7.398, 5.964, 16.523], [3.791, 9.488, 15.528], [6.476, 4.368, 13.989], [9.342, 7.232, 15.676], [3.156, 3.037, 11.952], [3.593, 6.22, 16.54], [6.5, 1.536, 14.457], [1.2, 6.876, 14.814]]}, "structure_after_r2SCAN": {"cell_angstrom": [10.5, 10.5, 29.0], "elements": "Si O O O O O O O O O Si Si O Si O O O O O Si O O Si Si Si O O Si O O O O O Si Si Si Si O O O Si O Si O O Si O Si O O O O O O O Si Si O O Si O Si Si O O Si O O O O O Si Hf Hf O Hf Hf O O O Hf O Hf O O O O O O O O O O O Hf Hf O O O O O O O O O O O Hf O O O Hf O Hf Hf O Hf O O Hf O Hf Hf O O Hf O O Hf O O Hf Hf O Hf O O O Hf O Hf O O Hf O O Lu Ho O O O Lu O Lu Lu Lu O O O Ho O O Lu O", "tags": "01001000000011111010000110011010001111010101011010101011001001100001111011121212221222222221112211222112122112121211121212221112211121211112122111111111111111111111", "positions_angstrom": [[1.001, 0.464, 6.302], [0.382, 9.501, 10.43], [0.733, 9.462, 5.675], [10.414, 1.648, 5.96], [2.66, 7.987, 10.334], [9.079, 9.995, 8.639], [3.467, 5.588, 7.514], [7.79, 6.24, 5.314], [2.524, 7.428, 5.688], [0.857, 7.606, 7.626], [3.625, 1.691, 6.765], [9.263, 5.832, 5.896], [8.52, 0.628, 11.914], [3.558, 9.136, 11.088], [6.734, 9.577, 12.999], [5.052, 4.693, 10.926], [7.055, 6.127, 11.855], [1.061, 4.887, 7.863], [1.094, 9.88, 13.135], [0.24, 6.236, 8.256], [2.949, 3.075, 7.252], [9.174, 3.035, 7.993], [0.988, 7.881, 6.024], [6.367, 5.584, 10.491], [3.48, 4.331, 11.047], [4.939, 6.402, 5.365], [7.831, 2.153, 5.936], [0.26, 9.099, 12.009], [0.521, 6.381, 9.863], [4.55, 7.909, 7.446], [4.918, 1.594, 10.331], [6.599, 3.22, 7.993], [0.977, 0.293, 7.907], [2.572, 4.368, 8.126], [9.188, 1.921, 11.18], [10.494, 0.072, 9.231], [7.19, 5.452, 13.323], [7.507, 9.092, 10.504], [10.41, 6.859, 5.304], [3.897, 8.514, 12.556], [3.802, 6.824, 6.481], [7.972, 2.4, 10.218], [9.294, 2.764, 6.37], [7.559, 4.83, 9.677], [5.089, 1.95, 6.098], [7.954, 9.625, 11.956], [2.861, 4.0, 9.618], [7.906, 3.385, 8.97], [4.58, 1.14, 13.076], [3.947, 0.714, 7.999], [2.962, 0.189, 11.302], [9.305, 6.053, 7.52], [0.937, 7.557, 12.167], [6.349, 5.993, 7.476], [2.571, 5.598, 11.562], [3.966, 1.467, 11.628], [7.565, 9.588, 8.969], [6.233, 4.165, 5.539], [0.226, 8.514, 15.609], [6.339, 5.727, 5.869], [6.504, 0.295, 8.744], [4.974, 0.41, 9.211], [1.687, 6.821, 10.915], [2.498, 0.951, 5.854], [7.126, 8.416, 7.95], [6.422, 2.822, 6.406], [9.533, 4.225, 5.644], [9.646, 2.946, 12.284], [5.77, 6.885, 9.721], [10.343, 1.435, 10.103], [4.689, 9.485, 9.962], [5.906, 7.376, 8.181], [1.946, 7.53, 19.319], [9.081, 7.113, 19.272], [8.002, 1.79, 14.936], [8.93, 5.826, 23.025], [5.413, 1.688, 19.285], [1.926, 7.081, 21.441], [3.654, 0.745, 18.62], [1.929, -0.894, 21.636], [3.679, 8.493, 21.925], [5.428, 7.081, 21.443], [7.312, 9.262, 17.487], [0.182, 4.677, 23.449], [3.679, 1.87, 23.396], [8.929, 4.354, 21.639], [0.179, 7.116, 23.398], [5.427, 1.83, 21.44], [7.175, 1.869, 23.395], [7.178, 7.119, 23.4], [3.68, -0.57, 23.449], [0.973, 2.8, 14.664], [5.881, 5.58, 18.603], [0.491, 0.678, 18.821], [3.679, 3.242, 21.924], [0.179, 8.491, 21.927], [0.083, 8.381, 19.822], [8.614, 7.656, 17.378], [0.18, 1.868, 23.394], [7.178, -0.571, 23.454], [1.929, 1.831, 21.44], [9.028, -0.113, 17.588], [0.255, 3.038, 19.831], [3.68, 4.679, 23.452], [5.295, 8.72, 17.828], [8.928, 7.081, 21.443], [5.431, -0.895, 21.635], [8.914, 1.352, 19.108], [2.026, 8.801, 17.778], [5.428, 4.356, 21.636], [3.441, 6.213, 19.201], [7.178, 8.492, 21.929], [5.483, 2.979, 17.744], [1.93, 5.826, 23.023], [5.234, 7.338, 19.317], [7.165, 2.825, 19.803], [10.464, 4.265, 18.211], [8.928, -0.895, 21.64], [10.347, 4.619, 16.261], [5.43, 0.577, 23.023], [4.55, 0.764, 15.742], [8.929, 0.577, 23.024], [5.428, 5.827, 23.025], [7.177, 4.68, 23.449], [3.666, 8.543, 19.914], [7.205, 4.136, 18.051], [7.244, 8.102, 19.652], [0.18, -0.571, 23.45], [1.93, 0.578, 23.023], [6.949, 0.423, 18.829], [8.954, 2.808, 17.848], [2.006, 1.901, 19.249], [7.177, 3.242, 21.924], [0.546, 6.172, 18.607], [0.18, 3.242, 21.924], [1.899, 3.426, 17.772], [6.068, 6.288, 14.253], [3.727, 3.012, 19.852], [1.926, 4.387, 15.482], [1.932, 4.356, 21.633], [0.48, -0.643, 17.034], [3.675, 7.12, 23.395], [8.928, 1.831, 21.441], [3.76, -0.612, 16.879], [1.929, 0.331, 16.141], [9.23, 8.75, 12.453], [5.43, 8.266, 14.094], [1.953, 8.129, 14.212], [6.701, 9.42, 15.65], [8.7, 5.582, 13.911], [8.732, 5.192, 18.958], [2.702, 1.465, 14.403], [3.53, 3.333, 14.725], [3.909, 4.486, 18.201], [9.264, 3.273, 14.328], [5.385, 4.376, 15.19], [7.276, 4.599, 16.215], [3.731, 8.566, 15.362], [6.674, 3.938, 13.491], [9.703, 6.569, 15.53], [3.232, 2.928, 11.854], [3.643, 5.266, 16.308], [6.37, 0.768, 14.428], [1.289, 6.106, 14.692]]}, "notes_on_the_results": {"known_limit": "Where our DFT code holds a lanthanide's 4f shell in the core, it uses pslibrary's PAW files with an added f projector. That projector was set by agreement with VASP, so a repeat in VASP isn't wholly independent. "}, "run_times": ["melt and quench of 2 cells with the learned potential PET-MAD, 64 runs (164 atoms): 2,231 to 6,120 s each on 4 vCPUs (AMD EPYC, Intel Xeon).", "r²SCAN relaxation in our DFT code, 128 runs (164 atoms): 119 to 1,340 s each on 16 vCPUs (AMD EPYC, Intel Xeon).", "HSE06 single point in our DFT code, 4 runs (164 atoms): 562 to 1,025 s each on 16 vCPUs (AMD EPYC, Intel Xeon)."]}